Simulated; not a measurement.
{"kind": "the pinning of a ferroelectric domain wall by a point defect", "material": "HfO₂", "phase": "the polar orthorhombic phase (Pca2₁), with its long axis a, its polar and spacer layers of oxygen stacked along b, and its polar axis c. Its non-polar parent is taken as the cubic fluorite", "condition": "on its own relaxed lattice", "wall": "180° wall on (100), with the tetragonal pattern reversed and the polar layers in register", "domains": "B is A under the operation (a,b,−c) about a cation's site of the cubic fluorite. The tetragonal pattern is the oxygen columns' alternating shift along a.", "route": "As the wall moves, the threefold oxygens pass through the cations' plane, into the next tetrahedron along c.", "defect": "N in place of O, with a charge of −1", "site": "at (0.25, 0.25, 0.25) of the non-polar parent's cell. The oxygen's site has 4 cation neighbours in A and 4 in B", "method": "Plane-wave PAW DFT at 0 K, with no applied field and no zero-point energy, in our DFT code, whose builds are named with the runs below. The main method is r²SCAN+rVV10, on whose forces the structures were relaxed. The periodic cell has 192 sites and two walls, and is 42 Å long. Its vectors are held at the clean cell's, midway through a step. The defect repeats every 7.1 Å along the wall, one to 51 Å², and every energy is for that area. A uniform background balances its charge, with no correction. Its images make a charged sheet, whose field can attract a wall that is more polarisable than a domain. One wall was put at 6 places, 2.6 Å apart. At each, the defect began on its own site, wherever the switching had carried that, and its diffusion wasn't searched. Deep in a domain the defect lies 11.8 Å or more from either wall. Each time DFT relaxed it, the learned potential PET-MAD then relaxed 11 shaken copies, and DFT tried the lowest other forms that it found, and those from the wall's other places, if any. PET-MAD also relaxed up to 12 starts each time with one nearby oxygen moved by about 1 Å. DFT tried up to three low forms from those, and any like forms from the other places, short of a hop, which lowered none of the structures. A wall's stated distance leaves out any slide or lean of under a fifth of a step. At its lowest place, the host's moves and any empty site count from a clean cell whose wall lies only about there, which can shift them by 0.1 Å or more. A climbing elastic band joins each place to the next. It began on the clean wall's path, and on another too where PET-MAD found a lower one from other orders of the moving rows. The values in r²SCAN, PBEsol, LDA and HSE06 are single points on the main method's structures, stretched to each one's own lattice, which tend to agree better than separate relaxations would. Our DFT code's energies are on a shifted 2×2×1 k-mesh, at a cutoff of 540 eV (510 in HSE06). Its search for lower electronic states was on for each of those points, which were closed shells, without spin.", "numerical_checks": "For 55 cases in AlN, GaN and ZnO, a cell of 1.5 or 2 times the area, with longer columns, changed 54 bindings by 0.012 eV on average (7% of their mean size, and 0.15 eV at most, though some under 0.04 eV rose by half or more), and one by 0.22 eV, or 46% (GaN's N vacancy with a charge of +3, which took another form in the wider cell). But the barrier through the defect, less the clean wall's, fell in 46 of the 47 that have one, on average by about 100% of its mean size, and in nine enough to change its sign. For three defects in PbTiO₃, at 2.25 times the area, those two changes were 27% and 87%. For six at HfO₂'s Pbca wall, at twice the area, they were 7% and 104%, and for a charged vacancy the second changed sign. At another of HfO₂'s (010) walls three bindings fell by 8 to 38%, most for a charged vacancy that had held the wall partway through a step. So barriers, and such bindings, hold only for the cell that is named. Other walls of fluorites, and the niobates, hadn't been compared so. In 16 cases VASP's bindings on the same structures differed by 4% on average. Three times as many shaken copies changed none of 15 defects in AlN, HfO₂ and PbTiO₃ by over 1 meV, but shakes can miss a lower form altogether. Only fluorites can have had such starts, and the method says if they did. ", "series": ["The 180° wall on (100), with the tetragonal pattern reversed and the polar layers in register, moving so that the threefold oxygens pass through the cations' plane, into the next tetrahedron along c, in HfO₂, on its own relaxed lattice, with a defect at (0.25, 0.25, 0.25) of the non-polar parent's cell, in a supercell of 192 sites, changing the defect", "The 180° wall on (100), with the tetragonal pattern reversed and the polar layers in register, moving so that the threefold oxygens pass through the cations' plane, into the next tetrahedron along c, with N in place of O, with a charge of −1, at (0.25, 0.25, 0.25) of the non-polar parent's cell, in a supercell of 192 sites, changing the crystal"], "lab_check": "No measured wall energy, barrier or binding energy was found for HfO₂ or ZrO₂, so these values are unchecked. Of the first twelve 180° walls calculated in Hf₀.₅Zr₀.₅O₂, the main method's lowest is the one that is locally Pbca, which is the one that has been imaged (PMC8814215). That is a weak test, since earlier calculations agree. A preprint's line scans find more La at two of HfO₂'s walls than in the domains (arXiv:2603.15041), and our mark, set beforehand, was that La paired with a vacancy binds by over 0.05 eV at more than half of the walls. It does so at four of the six that were calculated, one of them by only 0.07 eV, and the other two give no binding, since the vacancy hops. That too is weak, as it tests only a sign, and our rule for telling a hop was settled after those runs.", "frame": "The wall lies in the xy plane, with the domain A above it and B below, and a step moves it upwards, so that B grows. From the non-polar parent, A's cations are shifted against its anions towards +x, and B's towards −x, and at a 90° wall both towards +z as well. A row is a line of atoms along x.", "meanings": "The binding energy is how far the lowest of the wall's places lies below the defect deep in the domain that it prefers. It's about zero or negative for a defect that repels the wall. It's counted from the named site, and another may be far lower even in a domain. The highest climb is the largest rise from any place to a later one as the wall passes, where steps beyond those calculated are taken to have the clean barrier.", "binding_energy_eV": {"r²SCAN+rVV10": -0.007, "r²SCAN": -0.008, "PBEsol": -0.006, "LDA": -0.006, "HSE06": -0.008}, "energy_deep_in_B_less_that_deep_in_A_eV": {"r²SCAN+rVV10": 0.001, "r²SCAN": 0.002, "PBEsol": 0.002, "LDA": 0.002, "HSE06": 0.002}, "clean_wall's_barrier_eV": {"r²SCAN+rVV10": 0.097, "r²SCAN": 0.09, "PBEsol": 0.103, "LDA": 0.124, "HSE06": 0.097}, "barrier_of_the_step_through_the_defect_upwards_and_downwards_eV": {"r²SCAN+rVV10": [0.055, 0.188], "r²SCAN": [0.047, 0.183], "PBEsol": [0.057, 0.19], "LDA": [0.071, 0.211], "HSE06": [0.054, 0.189]}, "highest_climb_to_pass_the_defect_upwards_and_downwards_eV": {"r²SCAN+rVV10": [0.255, 0.254], "r²SCAN": [0.253, 0.252], "PBEsol": [0.25, 0.249], "LDA": [0.271, 0.269], "HSE06": [0.258, 0.256]}, "agreement": "Every method puts the defect's binding energy to the wall within 0.02 of zero. The methods agree on the sign of the barrier of the step through the defect, as the mean of its two directions, less the clean wall's, and span 28% of the largest value. The methods agree on the sign of the highest climb to pass the defect, in the harder direction, less the clean wall's barrier, and span 10% of the largest value.", "as_the_wall_passes": {"states": ["defect deep in A", "wall 5.2 Å below the defect", "top of band 1", "wall 2.6 Å below the defect", "top of band 2", "wall 0.0 Å above the defect", "top of band 3", "wall 2.6 Å above the defect", "top of band 4", "wall 5.2 Å above the defect", "top of band 5", "wall 7.8 Å above the defect", "defect deep in B"], "energies_eV": {"r²SCAN+rVV10": [0.0, 0.024, 0.164, 0.067, 0.255, 0.2, 0.255, 0.067, 0.164, 0.024, 0.123, 0.007, 0.001], "r²SCAN": [0.0, 0.026, 0.161, 0.07, 0.252, 0.206, 0.253, 0.07, 0.161, 0.025, 0.119, 0.008, 0.002], "PBEsol": [0.0, 0.021, 0.161, 0.061, 0.25, 0.194, 0.25, 0.06, 0.16, 0.021, 0.127, 0.006, 0.002], "LDA": [0.0, 0.019, 0.177, 0.06, 0.271, 0.199, 0.27, 0.059, 0.177, 0.019, 0.146, 0.006, 0.002], "HSE06": [0.0, 0.026, 0.17, 0.069, 0.257, 0.204, 0.258, 0.069, 0.169, 0.026, 0.128, 0.008, 0.002]}}, "in_r²SCAN+rVV10": {"clean_wall_energy_mJ_per_m2": 268, "single_domain": {"lattice_Å": {"a": 5.231, "b": 5.018, "c": 5.043}, "change_of_polarisation_as_the_wall_passes_by_Berry_phases_µC_per_cm2": 136.1}, "deep_in_A": {"N in place of O": {"distances_to_the_nearest_counter_ions_Å": [2.07, 2.1, 2.15, 2.16], "Bader_charge": -1.73}, "furthest_move_of_a_host_atom": "Hf, by 0.07 Å"}, "deep_in_B": {"N in place of O": {"distances_to_the_nearest_counter_ions_Å": [2.07, 2.1, 2.15, 2.16], "Bader_charge": -1.73}, "furthest_move_of_a_host_atom": "Hf, by 0.07 Å"}, "at_the_lowest_of_the_wall's_places": {"N in place of O": {"distances_to_the_nearest_counter_ions_Å": [2.07, 2.1, 2.15, 2.16], "Bader_charge": -1.73}, "furthest_move_of_a_host_atom": "Hf, by 0.07 Å"}}, "from_the_last_filled_level_to_the_first_empty_one_on_the_k-mesh_deep_in_A_deep_in_B_and_at_the_lowest_place_eV": {"about": "The charged sheet bends the bands across this cell, which can narrow these by 1 eV or more, and in a squat cell its images can widen them. So they're neither the crystal's gap nor a lone defect's level.", "r²SCAN+rVV10": [3.77, 3.78, 3.74], "HSE06": [4.7, 4.72, 4.68], "with_the_walls_and_no_defect": {"r²SCAN+rVV10": 4.75, "HSE06": 5.88}}, "structure_in_r²SCAN+rVV10": {"about": "The atoms within 3.9 Å of the defect at the lowest of the wall's places, in Å from it.", "atoms": ["N 0.000 0.000 0.000", "Hf -1.234 0.933 1.369", "Hf 1.243 -1.332 1.042", "Hf 1.231 0.925 -1.497", "Hf -1.241 -1.334 -1.159", "O 0.575 -2.397 -0.684", "O 2.558 -0.007 -0.148", "O -2.568 -0.004 -0.140", "O -0.013 -0.442 -2.652", "O -0.002 -0.398 2.666", "O 0.575 1.966 1.964", "O 0.598 2.696 -0.702", "O -1.974 -2.358 0.574", "O -1.930 2.663 0.560", "O -1.955 1.926 -2.065", "O 2.514 -0.380 2.478", "O -2.526 -0.404 2.480", "O 0.552 -3.058 1.944", "O 2.507 -0.433 -2.754", "O -2.531 -0.419 -2.766", "O 0.557 1.929 -3.304"]}, "run_times": ["r²SCAN+rVV10 relaxation of the unit cell in our DFT code, with starts or steps proposed by the learned potential PET-MAD, and its Berry phases (12 atoms): 73 s on 8 vCPUs (AMD EPYC).", "r²SCAN+rVV10 relaxations and elastic bands of a clean wall in our DFT code, with starts or steps proposed by the learned potential PET-MAD (96 atoms): 1,931 s on 8 vCPUs (AMD EPYC).", "r²SCAN+rVV10 single points in our DFT code, with a search for lower electronic states (96 atoms): 954 s on 8 vCPUs (AMD EPYC).", "r²SCAN+rVV10 relaxations and elastic bands of the clean wall in the defect's cell, in our DFT code, with starts or steps proposed by the learned potential PET-MAD (192 atoms): 2,864 s on 32 vCPUs (AMD EPYC).", "r²SCAN+rVV10 relaxations of the defect with the wall at one place, in our DFT code, with starts or steps proposed by the learned potential PET-MAD, 8 runs (192 atoms): 204 to 364 s each on 16 vCPUs (AMD EPYC, Intel Xeon).", "r²SCAN+rVV10 relaxations in our DFT code, where the defect's forms at the wall's places differed, from each other's: 8 s on 16 vCPUs (AMD EPYC).", "a search by the learned potential PET-MAD for forms of the defect with one anion moved far, and r²SCAN+rVV10 relaxations in our DFT code of any low ones, 8 runs (192 atoms): 75 to 749 s each on 16 vCPUs (AMD EPYC, Intel Xeon Platinum 8375C, Intel Xeon Platinum 8488C).", "r²SCAN+rVV10 elastic bands of one step of the wall, in our DFT code, with starts or steps proposed by the learned potential PET-MAD, 5 runs (192 atoms): 1,041 to 1,591 s each on 16 vCPUs (AMD EPYC, Intel Xeon).", "r²SCAN+rVV10 single points in our DFT code, with a search for lower electronic states, 2 runs (192 atoms): 1,357 to 2,185 s each on 16 vCPUs (AMD EPYC).", "r²SCAN relaxation of the unit cell in our DFT code, with starts or steps proposed by the learned potential PET-MAD, and its Berry phases (12 atoms): 61 s on 8 vCPUs (AMD EPYC).", "r²SCAN single points in our DFT code, with a search for lower electronic states, 2 runs (192 atoms): 1,471 to 2,363 s each on 16 vCPUs (AMD EPYC).", "PBEsol relaxation of the unit cell in our DFT code, with starts or steps proposed by the learned potential PET-MAD, and its Berry phases (12 atoms): 63 s on 8 vCPUs (AMD EPYC).", "PBEsol single points in our DFT code, with a search for lower electronic states, 2 runs (192 atoms): 311 to 726 s each on 16 vCPUs (AMD EPYC, Intel Xeon).", "LDA relaxation of the unit cell in our DFT code, with starts or steps proposed by the learned potential PET-MAD, and its Berry phases (12 atoms): 55 s on 8 vCPUs (AMD EPYC).", "LDA single points in our DFT code, with a search for lower electronic states, 2 runs (192 atoms): 309 to 562 s each on 16 vCPUs (AMD EPYC).", "HSE06 relaxation of the unit cell in our DFT code, with starts or steps proposed by the learned potential PET-MAD (12 atoms): 63 s on 8 vCPUs (AMD EPYC).", "HSE06 single points in our DFT code, with a search for lower electronic states, 2 runs (192 atoms): 183 to 335 s each on one H200."]}